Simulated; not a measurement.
{"material": "amorphous SiO₂/largely crystalline HfO₂ with an oxide layer of 75% B and 25% In", "family": "dipole layers between amorphous silica and largely crystalline hafnia", "design": {"dopant": "B", "codopant": "In", "share": 25}, "added_cations_1e14_per_cm2": {"B": 5.44, "In": 1.81}, "method": "Learned potentials made this structure. NEP89 quenched the two films, and PET-MAD relaxed them, and then, with every mass set to 25 u, melted the middle of the stack at 5000 K, held it at 3200 K for 4.5 ps, cooled it to 1400 K in 9 ps and then to 100 K, and relaxed it. r²SCAN at 500 eV (PAW, Γ point, dipole correction) then relaxed it for up to 12 steps, towards 0.12 eV/Å. Atoms tagged 0 stayed where the potentials put them, and those tagged 2 moved as one body. The undoped stacks' and crystalline oxides' values were calculated beforehand in the DFT code, with the same PAW files. A threshold shift is the vacuum step of a blank, which is the same stack with a layer of HfO₂, less this stack's.", "check_against_measurements": "This method missed its check: for six elements, differences between mean shifts were 0.32 V off, where 0.25 was allowed and predicting no change gives 0.44. That supports a large change's direction, and not its size. The other quantities are unchecked. No measured shift was compared for B. No measured shift was compared for In.", "limits": "There is no silicon channel, gate metal or fixed charge, and the layer was put at the interface by hand. The potentials have no explicit long-range electrostatics. PET-MAD's energies favour large dipoles more than r²SCAN's do, so it probably exaggerates differences between layers. The slab's free faces can set its gap. The melt's height is fixed by an assumed volume for each oxide, which the added thickness mostly repeats.", "note": "This is one small glass. Its step scatters from glass to glass by 0.6 to 1.2 V, depending on the layer, so only the mean of many is a prediction. A state's shares are as the DFT code divides it among the atoms, and another division would give other shares.", "zero_of_the_shifts": "The blank only adds HfO₂ to HfO₂, which should shift nothing, yet its vacuum step lies 0.26 ± 0.05 V from that of the stack with no layer, for an unknown cause. So the zero of these shifts is unsure by about that much, and those from the blank were mostly more negative than the measured ones. This layer's mean shift is negative from the blank and positive from the stack with no layer, so the calculation doesn't show which way it moves a threshold.", "threshold_shift_of_all_cells_V": {"mean": -0.153, "standard_error": 0.076, "cells": 126, "mean_from_the_stack_with_no_layer": 0.111}, "r2SCAN": {"vacuum_step_hafnia_less_silica_eV": -0.436, "slab_gap_eV": 2.783, "highest_filled_state_shares": {"O": 0.94, "Si": 0.0, "Hf": 0.06, "In": 0.0, "B": 0.01}, "lowest_empty_state_shares": {"O": 0.51, "Si": 0.48, "Hf": 0.0, "In": 0.01, "B": 0.0}, "threshold_shift_V": -1.488, "largest_force_left_eV_per_angstrom": 0.122, "dopants": {"B": {"effective_coordination_number": 2.95, "oxygen_bond_angstrom": 1.37, "share_of_its_oxygens_on_Si": 0.21, "share_of_its_oxygens_on_Hf": 0.43}, "In": {"effective_coordination_number": 4.39, "oxygen_bond_angstrom": 2.091, "share_of_its_oxygens_on_Si": 0.38, "share_of_its_oxygens_on_Hf": 0.5}}, "Si_O_Si_bridges": 44, "oxygens_on_one_Si": 7, "O_O_bonds": 0}, "structure_from_the_learned_potentials": {"cell_angstrom": [10.5, 10.5, 29.0], "elements": "O O O O O Si O Si O O O O Si O Si O Si O Si O O O O Si O Si Si Si O Si O O O Si O Si Si O Si Si O O Si O O Si O Si O O O O O O O Si Si O O O O Si O O O O O O Si O O Si O O O O Hf O Hf Hf Hf Hf O O O O O O O Hf O O O O O O Hf O Hf Hf O O O O O O Hf O O O O Hf O Hf O O O Hf O Hf O O O O Hf O O O O O Hf Hf Hf O O Hf Hf O O Hf O Hf Hf Hf O O O In O O B O B O O O O B O O B B In B", "tags": "11101000101010011001111111101001000111111101001000110011101000000100001011211122222121222121112122121111212211212121222222112212221211111211211211111111111111111111", "positions_angstrom": [[3.956, 2.069, 9.974], [2.464, 7.606, 9.965], [5.786, 5.628, 11.793], [7.817, 4.798, 8.188], [0.052, 3.691, 12.402], [1.522, 1.25, 6.437], [5.402, 3.393, 7.931], [4.64, 0.647, 6.568], [6.992, 0.023, 13.534], [2.52, 8.545, 5.617], [4.182, 4.756, 9.949], [1.077, 5.396, 6.918], [5.302, 1.231, 9.611], [9.558, 6.74, 8.149], [8.636, 4.002, 7.031], [9.383, 0.95, 9.354], [1.952, 6.752, 11.239], [3.071, 0.876, 6.323], [10.462, 2.067, 8.79], [6.809, 4.714, 15.226], [0.896, 7.618, 12.116], [7.663, 6.666, 10.152], [4.878, 1.636, 13.524], [0.219, 4.197, 10.909], [0.953, 8.549, 14.594], [0.027, 7.868, 13.503], [6.325, 1.366, 14.246], [1.106, 8.886, 6.334], [8.163, 5.757, 12.684], [4.436, 5.568, 5.936], [0.708, 10.421, 5.874], [0.585, 2.843, 10.034], [4.964, 9.688, 5.934], [10.241, 6.297, 6.729], [1.336, 2.779, 5.831], [7.743, 9.332, 12.759], [4.284, 5.083, 11.536], [6.885, 1.654, 9.83], [3.498, 2.365, 13.116], [8.111, 0.746, 10.234], [3.301, 6.286, 12.018], [9.432, 4.846, 10.146], [2.011, 4.146, 6.464], [4.978, 0.089, 10.757], [1.316, 8.785, 7.961], [4.153, 4.334, 8.415], [2.759, 1.223, 12.126], [5.995, 3.208, 6.406], [0.04, 7.7, 5.951], [4.352, 5.691, 7.556], [9.205, 8.824, 13.209], [6.873, 8.488, 15.366], [7.597, 3.036, 6.301], [9.241, 5.176, 6.062], [2.635, 10.159, 9.776], [3.407, 0.682, 10.766], [7.128, 6.527, 11.713], [9.753, 3.099, 7.772], [6.875, 8.053, 12.266], [5.626, 4.54, 5.542], [3.855, 8.33, 7.856], [4.02, 8.399, 6.226], [4.667, 7.1, 5.49], [5.421, 1.825, 5.802], [1.115, 1.322, 7.982], [8.118, 10.128, 11.282], [2.792, 3.655, 7.817], [5.012, 0.698, 8.152], [2.661, 8.774, 8.878], [3.067, 4.83, 5.422], [3.893, 3.728, 12.325], [8.626, 5.834, 9.117], [4.56, 9.221, 15.46], [6.116, 3.076, 19.078], [2.288, 2.01, 23.577], [0.349, 5.482, 17.96], [4.14, 9.558, 19.471], [8.178, 3.019, 16.246], [7.537, 8.408, 23.15], [2.286, 5.822, 22.055], [0.537, 8.409, 23.153], [0.537, 3.157, 23.152], [7.537, 6.935, 21.762], [9.3, 0.331, 20.0], [0.536, 9.659, 21.568], [7.739, 0.749, 17.945], [0.538, 1.686, 21.762], [5.788, 7.263, 23.576], [0.538, 4.409, 21.57], [5.678, 6.914, 18.37], [9.285, 9.702, 23.523], [4.11, 2.7, 17.612], [0.742, 2.874, 16.534], [10.05, 6.379, 13.978], [9.286, 2.01, 23.576], [9.337, 3.144, 18.892], [4.038, 8.408, 23.153], [7.536, 1.685, 21.762], [5.821, 1.478, 17.76], [5.786, 5.821, 22.054], [5.873, 8.385, 19.768], [0.106, 0.158, 17.626], [5.853, 5.494, 19.985], [7.565, 5.864, 18.084], [2.286, 7.261, 23.578], [2.248, 3.2, 19.323], [5.786, 0.572, 22.052], [9.287, 7.261, 23.578], [5.745, 0.443, 19.775], [2.332, 5.236, 16.42], [4.035, 4.407, 21.571], [0.401, 9.668, 19.362], [7.536, 9.658, 21.566], [2.286, 6.45, 18.017], [4.035, 9.658, 21.569], [4.522, 10.35, 17.575], [2.284, 9.703, 23.526], [2.286, 0.572, 22.053], [0.537, 6.936, 21.763], [9.287, 0.573, 22.051], [5.787, 2.012, 23.577], [5.786, 4.453, 23.528], [2.372, 2.67, 14.276], [9.316, 5.566, 19.99], [7.537, 3.157, 23.153], [4.037, 1.685, 21.763], [9.944, 1.125, 15.129], [4.036, 6.934, 21.766], [7.534, 4.408, 21.569], [2.284, 4.452, 23.529], [7.635, 4.398, 19.445], [9.287, 5.822, 22.053], [7.578, 9.716, 19.399], [9.01, 4.334, 14.455], [5.996, 1.248, 15.808], [2.697, 3.367, 16.292], [4.166, 3.939, 19.382], [9.286, 4.451, 23.526], [2.285, 10.394, 19.845], [9.438, 1.868, 17.214], [5.787, 9.703, 23.526], [0.558, 4.192, 19.48], [9.448, 6.907, 18.165], [4.037, 3.157, 23.154], [5.236, 7.131, 16.386], [1.336, 5.349, 10.714], [9.168, 8.386, 19.481], [0.147, 2.894, 14.307], [0.874, 7.989, 18.241], [8.978, 7.817, 16.406], [7.824, 3.59, 14.998], [4.394, 4.074, 15.142], [5.526, 8.268, 15.741], [7.322, 2.632, 14.016], [7.142, 8.503, 17.7], [2.143, 5.704, 19.9], [3.671, 7.897, 18.519], [3.928, 10.109, 16.291], [4.185, 5.42, 18.151], [2.813, 0.293, 15.997], [7.715, 8.282, 16.438], [9.059, 5.502, 13.681], [0.865, 10.212, 15.7], [5.568, 4.463, 15.204]]}, "structure_after_r2SCAN": {"cell_angstrom": [10.5, 10.5, 29.0], "elements": "O O O O O Si O Si O O O O Si O Si O Si O Si O O O O Si O Si Si Si O Si O O O Si O Si Si O Si Si O O Si O O Si O Si O O O O O O O Si Si O O O O Si O O O O O O Si O O Si O O O O Hf O Hf Hf Hf Hf O O O O O O O Hf O O O O O O Hf O Hf Hf O O O O O O Hf O O O O Hf O Hf O O O Hf O Hf O O O O Hf O O O O O Hf Hf Hf O O Hf Hf O O Hf O Hf Hf Hf O O O In O O B O B O O O O B O O B B In B", "tags": "11101000101010011001111111101001000111111101001000110011101000000100001011211122222121222121112122121111212211212121222222112212221211111211211211111111111111111111", "positions_angstrom": [[4.028, 1.992, 10.039], [2.584, 7.589, 9.932], [5.804, 5.544, 11.826], [7.817, 4.798, 8.188], [0.237, 3.901, 12.36], [1.522, 1.25, 6.437], [5.402, 3.393, 7.931], [4.64, 0.647, 6.568], [7.19, 0.116, 13.124], [2.52, 8.545, 5.617], [4.23, 4.753, 9.933], [1.077, 5.396, 6.918], [5.324, 1.098, 9.646], [9.558, 6.74, 8.149], [8.636, 4.002, 7.031], [9.408, 0.928, 9.32], [2.006, 6.684, 11.125], [3.071, 0.876, 6.323], [10.462, 2.067, 8.79], [6.917, 4.676, 15.113], [0.866, 7.499, 11.911], [7.634, 6.616, 10.143], [5.034, 1.628, 13.228], [0.301, 4.242, 10.82], [1.149, 8.556, 14.284], [0.114, 7.822, 13.338], [6.494, 1.38, 13.923], [1.106, 8.886, 6.334], [8.233, 5.71, 12.628], [4.436, 5.568, 5.936], [0.708, 10.421, 5.874], [0.572, 2.816, 10.047], [4.964, 9.688, 5.934], [10.241, 6.297, 6.729], [1.336, 2.779, 5.831], [7.82, 9.224, 12.62], [4.297, 5.036, 11.528], [6.908, 1.473, 9.85], [3.58, 2.304, 13.034], [8.152, 0.548, 10.154], [3.296, 6.226, 11.992], [9.479, 4.869, 10.113], [2.011, 4.146, 6.464], [4.938, -0.092, 10.708], [1.316, 8.785, 7.961], [4.153, 4.334, 8.415], [2.769, 1.127, 12.13], [5.995, 3.208, 6.406], [0.04, 7.7, 5.951], [4.352, 5.691, 7.556], [9.303, 8.769, 13.038], [7.208, 8.603, 14.932], [7.597, 3.036, 6.301], [9.241, 5.176, 6.062], [2.578, 10.161, 9.752], [3.411, 0.6, 10.769], [7.137, 6.45, 11.714], [9.753, 3.099, 7.772], [6.865, 7.96, 12.269], [5.626, 4.54, 5.542], [3.855, 8.33, 7.856], [4.02, 8.399, 6.226], [4.667, 7.1, 5.49], [5.421, 1.825, 5.802], [1.115, 1.322, 7.982], [8.176, 9.766, 10.997], [2.792, 3.655, 7.817], [5.012, 0.698, 8.152], [2.661, 8.774, 8.878], [3.067, 4.83, 5.422], [3.831, 3.675, 12.224], [8.626, 5.834, 9.117], [4.853, 9.222, 15.053], [6.506, 3.057, 18.747], [2.654, 1.967, 23.142], [0.658, 5.533, 17.541], [4.496, 9.531, 19.045], [8.211, 2.914, 16.104], [7.903, 8.364, 22.715], [2.652, 5.778, 21.619], [0.903, 8.365, 22.717], [0.904, 3.114, 22.717], [7.904, 6.891, 21.327], [9.661, 0.31, 19.565], [0.902, 9.616, 21.132], [8.081, 0.625, 17.556], [0.904, 1.643, 21.327], [6.154, 7.219, 23.141], [0.904, 4.366, 21.134], [6.035, 6.909, 17.907], [9.651, 9.658, 23.088], [4.575, 2.686, 17.262], [0.869, 2.971, 16.32], [10.152, 6.353, 13.876], [9.652, 1.967, 23.14], [9.65, 3.126, 18.572], [4.404, 8.364, 22.718], [7.902, 1.642, 21.326], [6.203, 1.469, 17.387], [6.152, 5.778, 21.619], [6.22, 8.34, 19.343], [0.47, 0.181, 17.262], [6.188, 5.481, 19.529], [7.931, 5.874, 17.648], [2.653, 7.218, 23.143], [2.573, 3.373, 18.426], [6.152, 0.529, 21.616], [9.653, 7.217, 23.142], [6.104, 0.405, 19.368], [2.598, 5.252, 16.02], [4.401, 4.364, 21.136], [0.772, 9.653, 18.956], [7.902, 9.615, 21.131], [2.626, 6.459, 17.599], [4.401, 9.614, 21.134], [4.87, 10.335, 17.186], [2.65, 9.659, 23.091], [2.652, 0.529, 21.617], [0.903, 6.892, 21.328], [9.653, 0.529, 21.616], [6.153, 1.968, 23.142], [6.152, 4.41, 23.093], [2.501, 2.57, 14.226], [9.674, 5.576, 19.55], [7.903, 3.114, 22.717], [4.403, 1.642, 21.328], [10.161, 1.155, 14.868], [4.403, 6.891, 21.331], [7.901, 4.365, 21.134], [2.65, 4.409, 23.094], [7.998, 4.394, 19.016], [9.653, 5.778, 21.618], [7.921, 9.655, 19.001], [9.123, 4.324, 14.401], [6.22, 1.103, 15.452], [2.896, 3.369, 16.214], [4.598, 3.977, 18.934], [9.652, 4.407, 23.09], [2.653, 10.398, 19.428], [9.683, 1.8, 16.923], [6.153, 9.66, 23.09], [0.854, 4.226, 19.009], [9.767, 6.948, 17.711], [4.403, 3.114, 22.718], [5.629, 7.147, 15.917], [1.446, 5.32, 10.45], [9.527, 8.363, 19.069], [0.351, 3.0, 14.19], [1.231, 8.008, 17.807], [9.34, 7.976, 15.974], [7.924, 3.557, 14.86], [4.541, 3.959, 14.865], [5.853, 8.311, 15.3], [7.456, 2.681, 13.788], [7.473, 8.487, 17.268], [2.518, 5.671, 19.474], [4.032, 7.879, 18.073], [4.254, 10.108, 15.916], [4.566, 5.404, 17.649], [3.112, 0.263, 15.664], [8.057, 8.375, 16.01], [9.161, 5.471, 13.602], [1.16, 10.258, 15.326], [5.682, 4.416, 15.013]]}, "run_times": ["melt and quench of 2 cells with the learned potential PET-MAD, 64 runs (164 atoms): 2,029 to 5,369 s each on 4 vCPUs (AMD EPYC, Intel Xeon).", "r²SCAN relaxation, 127 runs (164 atoms): 110 to 740 s each on 16 vCPUs (AMD EPYC, Intel Xeon).", "HSE06 single point, 4 runs (164 atoms): 589 to 679 s each on 16 vCPUs (AMD EPYC)."]}